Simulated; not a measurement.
{"formula": "Ag2AuGa", "space_group": "Pnma", "property": "relaxed structure and formation energy", "method": {"name": "r²SCAN", "program": "dft", "known_error": "On alloys and other crystals with few anions or none in our tests, it missed measured formation enthalpies by 0.05 eV per atom and volumes by 1.5% on average. Its competing phases and elements may have used any of our builds. Put on one zero, their energies agreed within 0.13 meV per atom in nine of ten, but about one magnetic run in fifty ended in another state."}, "notes": ["A learned potential took the relaxation's first steps, and DFT finished it. No distortion of lower symmetry was looked for, except any that an order of spins or orbitals brings, so the crystal may be unstable against one.", "The values with spin–orbit coupling rest on a further run, with no atom moved. All the others leave it out.", "The hull is built from a list of measured and predicted phases of these elements, in the same method. Most of those were relaxed by a learned potential and then loosely by DFT, which in a few left the potential's cell as it was.", "In our tests the cohesive energies of 22 transition metals missed by 0.4 eV per atom on average, and a compound carries its elements' errors in proportion.", "The states at the Fermi level are averaged over about 0.1 eV.", "The formation energy is relative to fcc Ag, fcc Au and α-Ga.", "Our list of phases has no other structure of this formula, so none was compared."], "structure": {"cell": {"a": 5.839, "b": 9.399, "c": 5.143}, "sites": [["Ag", "8d", 0.1242, 0.0161, 0.2504], ["Au", "4c", 0.3634, 0.25, 0.0164], ["Ga", "4c", 0.4009, 0.25, 0.5207]], "relaxed_in": "r²SCAN", "before_relaxation": {"source": "a calculated one from the Alexandria database", "space_group": "Pnma", "cell": {"a": 5.727, "b": 9.495, "c": 5.301}, "sites": [["Ag", "8d", 0.1163, 0.0154, 0.25], ["Au", "4c", 0.3516, 0.25, 0.0073], ["Ga", "4c", 0.3598, 0.25, 0.5115]]}}, "values": {"formation_energy_eV_per_atom": -0.068, "energy_above_hull_meV_per_atom": 47, "cohesive_energy_eV_per_atom": 3.07, "band_gap_eV": 0.0, "states_at_fermi_level_per_eV_per_atom": 0.23, "unenhanced_sommerfeld_coefficient_mJ_per_K2_per_mol_of_atoms": 0.55, "density_g_per_cm3": 11.35, "volume_Å3_per_atom": 17.64, "magnetic_order": "none", "formation_energy_with_spin_orbit_eV_per_atom": -0.072, "band_gap_with_spin_orbit_eV": 0.0, "states_at_fermi_level_with_spin_orbit_per_eV_per_atom": 0.23, "dimensions_of_bonding": 3, "is_polar": false, "nearest_neighbours_Å": {"Au–Ga": 2.56, "Ag–Ga": 2.77}, "neighbours": {"Ag": "3 Ga (1 at 2.77, 1 at 2.91 and 1 at 3.06 Å), 3 Au (1 at 2.85, 1 at 2.87 and 1 at 2.93 Å) and 6 Ag at 2.92 to 2.98 Å", "Au": "4 Ga (3 at 2.56 to 2.71 and 1 at 3.14 Å) and 6 Ag (2 at 2.85, 2 at 2.87 and 2 at 2.93 Å)", "Ga": "4 Au (3 at 2.56 to 2.71 and 1 at 3.14 Å) and 6 Ag (2 at 2.77, 2 at 2.91 and 2 at 3.06 Å)"}, "shortest_distances_of_other_pairs_Å": {"Ga–Ga": 3.75, "Au–Au": 3.78}, "lowest_mixture_of_other_formulas": [{"formula": "Ag3Au", "space_group": "Pm-3m", "share_of_atoms": 0.4, "formation_energy_eV_per_atom": -0.059, "structure_is_from": "the Materials Project"}, {"formula": "AuGa2", "space_group": "Fm-3m", "share_of_atoms": 0.375, "formation_energy_eV_per_atom": -0.225, "structure_is_from": "the Materials Project"}, {"formula": "Ag8Au", "space_group": "I4/mmm", "share_of_atoms": 0.225, "formation_energy_eV_per_atom": -0.03, "structure_is_from": "Alexandria"}], "energy_above_that_mixture_meV_per_atom": 47}, "notes_on_the_results": {"notes": ["No lower state came from starting with parallel spins.", "Its electrons could fill whole bands, but these overlap the next by at least 1.32 eV."]}, "run_times": {"relaxation_and_ground_state": ["The learned potential PET-MAD, first guess at the structure, which DFT may not use (16 atoms): 18 s on 4 vCPUs (Intel Xeon).", "r²SCAN single point, 2 runs (16 atoms): 12 s (120 k-points, light settings) and 14 s (36 k-points, spin-polarised) on 4 vCPUs (AMD EPYC).", "r²SCAN single point, 3 runs (16 atoms): from 8 s to 10 s (both of those: 120 k-points, spin-polarised, light settings) on 16 vCPUs, summing to 27 s.", "r²SCAN relaxation, 2 runs (16 atoms): 13 s (144 k-points, 7 steps) and 18 s (336 k-points, 6 steps) on 16 vCPUs (AMD EPYC).", "r²SCAN single point with band energies (16 atoms, 150 k-points, bands at 165 k-points): 43 s on 16 vCPUs (Intel Xeon).", "r²SCAN single point with density of states (16 atoms, 90 k-points, 720-point k-mesh for the density of states): 31 s on 16 vCPUs (AMD EPYC).", "r²SCAN+SOC single point with density of states (16 atoms, 90 k-points, 720-point k-mesh for the density of states): 1.8 min on 16 vCPUs (Intel Xeon).", "Together these used 66 vCPU-minutes."]}}